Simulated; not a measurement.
{"material": "amorphous SiO₂/largely crystalline HfO₂ with an oxide layer of Zr, at 3.6×10¹⁴ cations/cm²", "family": "thinner and thicker dipole layers between amorphous silica and largely crystalline hafnia", "design": {"dopant": "Zr", "codopant": null, "share": 50, "cations": 4}, "added_cations_1e14_per_cm2": {"Zr": 3.63}, "method": "Learned potentials made this structure. NEP89 quenched the two films, and PET-MAD relaxed them, and then, with every mass set to 25 u, melted the middle of the stack at 5000 K, held it at 3200 K for 4.5 ps, cooled it to 1400 K in 9 ps and then to 100 K, and relaxed it. r²SCAN at 500 eV (PAW, Γ point, dipole correction) then relaxed it for up to 12 steps, towards 0.12 eV/Å. Atoms tagged 0 stayed where the potentials put them, and those tagged 2 moved as one body. The undoped stacks' and crystalline oxides' values were calculated beforehand in the DFT code, with the same PAW files. A threshold shift is the vacuum step of a blank, which is the same stack with a layer of HfO₂, less this stack's. The blank's layer has as many cations as this one. What HSE06 adds to the blank is taken from a blank with eight. No cell was tested for whether bonds still join the silica to the hafnia.", "check_against_measurements": "At this dose the method failed its check. With La, Al and Y, mean shifts from the blank were 0.165 V off, where predicting no shift gives 0.166, though the three came out in the measured order. From the stack with no layer, which wasn't the check's zero, they were 0.05 V off. The measured values were interpolated or scaled from other doses, and the other elements and quantities are unchecked at this one. No measured shift was compared for Zr.", "limits": "There is no silicon channel, gate metal or fixed charge, and the layer was put at the interface by hand. The potentials have no explicit long-range electrostatics. PET-MAD's energies favour large dipoles more than r²SCAN's do, so it probably exaggerates differences between layers. The slab's free faces can set its gap. The melt's height is fixed by an assumed volume for each oxide, which the added thickness mostly repeats.", "note": "This is one small glass. Its step scatters from glass to glass by 0.6 to 1.2 V, depending on the layer, so only the mean of many is a prediction. A state's shares are as the DFT code divides it among the atoms, and another division would give other shares.", "zero_of_the_shifts": "The blank only adds HfO₂ to HfO₂, which should shift nothing, yet its vacuum step lies 0.21 ± 0.05 V from that of the stack with no layer, for an unknown cause. So the zero of these shifts is unsure by about that much, and those from the blank were mostly more negative than the measured ones. This layer's mean shift is negative from the blank and positive from the stack with no layer, so the calculation doesn't show which way it moves a threshold.", "threshold_shift_of_all_cells_V": {"mean": -0.005, "standard_error": 0.066, "cells": 126, "mean_from_the_stack_with_no_layer": 0.207}, "r2SCAN": {"vacuum_step_hafnia_less_silica_eV": -1.625, "slab_gap_eV": 4.233, "highest_filled_state_shares": {"O": 0.95, "Si": 0.01, "Hf": 0.03, "Zr": 0.01}, "lowest_empty_state_shares": {"O": 0.39, "Si": 0.0, "Hf": 0.42, "Zr": 0.19}, "threshold_shift_V": -0.162, "largest_force_left_eV_per_angstrom": 0.109, "dopants": {"Zr": {"effective_coordination_number": 4.56, "oxygen_bond_angstrom": 2.024, "share_of_its_oxygens_on_Si": 0.35, "share_of_its_oxygens_on_Hf": 0.59}}, "Si_O_Si_bridges": 41, "oxygens_on_one_Si": 14, "O_O_bonds": 0}, "structure_from_the_learned_potentials": {"cell_angstrom": [10.5, 10.5, 28.0], "elements": "O O O O O Si Si O Si Si Si Si O O O O O O Si O O O Si O Si Si O Si Si O O O O O O Si O O O O Si O O O O Si Si Si O O O Si Si Si O O O O O O O Si O O O Si O O Si Si O O Hf O O O Hf Hf O O O O Hf O O Hf O O Hf O Hf O O O Hf O O O O O Hf Hf O O O O O O O Hf O O O O O O O Hf Hf Hf Hf O O O O O Hf O O Hf Hf O O Hf Hf O O Hf Hf O Hf Hf O O O Zr O O O Zr O O O O Zr Zr", "tags": "000111011101001011000011101100111010001100010100101011000010011110001111122112112121112111222211122221122222211211121122211122222212112112111221111111111111", "positions_angstrom": [[0.65, 7.372, 8.776], [7.923, 1.244, 9.004], [8.606, 9.774, 5.991], [8.925, 3.397, 10.6], [3.052, 0.054, 10.853], [7.471, 7.039, 10.179], [7.054, 9.508, 6.434], [5.574, 3.502, 12.626], [7.902, 2.907, 9.411], [5.048, 6.687, 11.803], [3.577, 5.791, 7.366], [5.046, 10.422, 15.785], [9.646, 9.429, 8.299], [1.666, 3.479, 5.439], [8.638, 8.162, 10.336], [0.365, 2.667, 7.538], [9.532, 10.15, 13.952], [2.851, 8.34, 9.393], [6.63, 6.561, 7.169], [2.725, 1.775, 7.061], [2.504, 6.864, 6.767], [7.392, 6.573, 8.614], [5.228, 3.729, 11.062], [1.072, 1.708, 13.298], [8.847, 4.661, 11.667], [6.426, 0.661, 8.742], [5.539, 0.456, 10.066], [1.447, 3.078, 14.084], [10.016, 9.482, 6.731], [9.395, 3.806, 5.667], [10.201, 5.54, 11.712], [7.778, 5.708, 11.054], [9.294, 6.077, 16.695], [0.58, 0.2, 6.548], [4.723, 0.889, 12.607], [1.262, 1.297, 7.551], [8.175, 3.65, 7.98], [7.003, 2.709, 5.74], [6.439, 3.358, 10.007], [1.96, 6.198, 10.971], [0.353, 3.848, 6.391], [1.536, 0.612, 8.979], [5.041, 6.431, 7.458], [4.086, 2.591, 10.698], [3.737, 4.37, 6.621], [2.684, 7.877, 13.46], [5.783, 1.675, 6.05], [3.136, 2.977, 6.056], [0.292, 3.418, 15.235], [4.432, 2.27, 5.322], [3.763, 0.754, 15.31], [7.929, 3.869, 6.393], [2.116, 6.827, 9.526], [2.11, 9.77, 9.823], [6.676, 9.743, 8.007], [6.801, 7.912, 6.264], [5.627, 1.62, 7.684], [6.175, 0.134, 5.608], [3.754, 7.61, 12.223], [0.434, 5.36, 7.008], [0.163, 8.031, 6.314], [9.65, 9.389, 9.966], [0.761, 9.18, 10.562], [8.606, 4.28, 13.227], [1.867, 9.256, 13.248], [0.928, 6.899, 7.22], [2.892, 5.455, 8.798], [7.207, 5.324, 6.282], [4.364, 1.002, 11.055], [1.195, 5.639, 12.278], [1.592, 4.209, 12.91], [1.496, 6.721, 13.441], [0.09, 2.614, 17.28], [1.618, 0.1, 20.665], [10.362, 8.205, 22.675], [6.98, 3.99, 18.602], [8.113, 9.866, 15.224], [3.365, 1.516, 21.148], [9.453, 0.08, 11.048], [10.297, 1.277, 18.874], [6.867, 0.146, 22.619], [1.954, 3.559, 17.553], [10.363, 6.765, 21.151], [3.521, 7.673, 14.874], [4.964, 8.989, 16.533], [8.589, 5.204, 18.49], [5.114, 7.879, 20.861], [1.571, 8.955, 16.914], [1.612, 10.332, 18.5], [4.712, 3.469, 17.74], [5.115, 9.352, 22.25], [8.626, 5.351, 20.665], [3.365, 0.147, 22.621], [8.612, 7.877, 20.863], [6.774, 2.441, 17.3], [3.416, 9.038, 18.646], [8.956, 9.004, 16.833], [6.861, 8.205, 22.678], [5.114, 2.63, 20.858], [6.866, 5.395, 22.62], [5.115, 4.102, 22.248], [1.529, 5.222, 18.585], [6.927, 9.159, 18.74], [10.368, 5.396, 22.625], [3.365, 5.397, 22.623], [3.366, 8.207, 22.675], [8.626, 0.099, 20.665], [1.617, 5.349, 20.666], [10.367, 0.145, 22.623], [3.363, 2.152, 16.99], [1.502, 1.155, 16.934], [8.615, 2.628, 20.863], [6.942, 5.323, 15.538], [10.363, 6.535, 19.028], [2.954, 3.04, 14.809], [1.614, 7.878, 20.864], [10.294, 4.034, 18.704], [3.258, 7.692, 17.041], [3.363, 6.767, 21.15], [6.862, 6.766, 21.151], [1.615, 9.352, 22.25], [3.364, 6.225, 18.97], [1.61, 6.437, 17.008], [10.392, 9.207, 18.879], [5.12, 0.103, 20.664], [10.367, 2.955, 22.672], [8.615, 9.351, 22.25], [6.863, 2.956, 22.674], [1.618, 2.628, 20.861], [1.617, 4.101, 22.25], [8.568, 10.285, 18.532], [3.367, 2.956, 22.674], [6.943, 6.426, 19.003], [5.291, 5.271, 18.521], [6.864, 1.518, 21.149], [7.357, 8.09, 14.87], [4.836, 6.358, 16.882], [8.618, 4.101, 22.249], [5.225, 10.035, 18.724], [6.901, 1.245, 19.051], [4.767, 2.324, 13.977], [10.366, 1.514, 21.148], [5.116, 5.352, 20.664], [5.691, 6.341, 13.232], [5.989, 2.672, 15.457], [10.449, 7.792, 17.361], [6.26, 0.069, 14.776], [8.185, 0.889, 16.796], [4.736, 5.287, 10.981], [0.391, 10.477, 12.605], [8.639, 3.45, 16.789], [5.274, 0.86, 17.173], [6.043, 7.536, 10.806], [3.282, 1.192, 18.888], [8.715, 4.722, 15.19], [5.831, 6.934, 15.081]]}, "structure_after_r2SCAN": {"cell_angstrom": [10.5, 10.5, 28.0], "elements": "O O O O O Si Si O Si Si Si Si O O O O O O Si O O O Si O Si Si O Si Si O O O O O O Si O O O O Si O O O O Si Si Si O O O Si Si Si O O O O O O O Si O O O Si O O Si Si O O Hf O O O Hf Hf O O O O Hf O O Hf O O Hf O Hf O O O Hf O O O O O Hf Hf O O O O O O O Hf O O O O O O O Hf Hf Hf Hf O O O O O Hf O O Hf Hf O O Hf Hf O O Hf Hf O Hf Hf O O O Zr O O O Zr O O O O Zr Zr", "tags": "000111011101001011000011101100111010001100010100101011000010011110001111122112112121112111222211122221122222211211121122211122222212112112111221111111111111", "positions_angstrom": [[0.65, 7.372, 8.776], [7.923, 1.244, 9.004], [8.606, 9.774, 5.991], [8.997, 3.368, 10.516], [3.034, 0.039, 10.837], [7.528, 7.014, 10.172], [7.054, 9.508, 6.434], [5.608, 3.467, 12.538], [7.924, 2.888, 9.385], [5.102, 6.617, 11.724], [3.577, 5.791, 7.366], [5.24, 10.212, 15.564], [9.646, 9.429, 8.299], [1.666, 3.479, 5.439], [8.694, 8.131, 10.342], [0.365, 2.667, 7.538], [9.74, 10.066, 13.843], [2.868, 8.336, 9.345], [6.63, 6.561, 7.169], [2.725, 1.775, 7.061], [2.504, 6.864, 6.767], [7.392, 6.573, 8.614], [5.235, 3.69, 10.988], [1.278, 1.66, 13.118], [8.884, 4.58, 11.62], [6.426, 0.661, 8.742], [5.518, 0.4, 10.025], [1.636, 2.994, 13.959], [10.016, 9.482, 6.731], [9.395, 3.806, 5.667], [10.233, 5.439, 11.842], [7.859, 5.674, 11.019], [9.501, 5.81, 16.498], [0.58, 0.2, 6.548], [4.792, 0.814, 12.52], [1.262, 1.297, 7.551], [8.175, 3.65, 7.98], [7.003, 2.709, 5.74], [6.46, 3.319, 9.97], [1.916, 6.205, 10.94], [0.353, 3.848, 6.391], [1.536, 0.612, 8.979], [5.041, 6.431, 7.458], [4.088, 2.552, 10.642], [3.737, 4.37, 6.621], [2.772, 7.798, 13.373], [5.783, 1.675, 6.05], [3.136, 2.977, 6.056], [0.454, 3.259, 15.088], [4.432, 2.27, 5.322], [3.952, 0.574, 15.141], [7.929, 3.869, 6.393], [2.119, 6.83, 9.506], [2.124, 9.755, 9.779], [6.676, 9.743, 8.007], [6.801, 7.912, 6.264], [5.627, 1.62, 7.684], [6.175, 0.134, 5.608], [3.801, 7.522, 12.118], [0.434, 5.36, 7.008], [0.163, 8.031, 6.314], [9.669, 9.376, 9.953], [0.791, 9.147, 10.526], [8.567, 4.04, 13.108], [1.989, 9.186, 13.167], [0.928, 6.899, 7.22], [2.892, 5.455, 8.798], [7.207, 5.324, 6.282], [4.362, 0.968, 11.002], [1.261, 5.586, 12.27], [1.794, 4.173, 12.839], [1.563, 6.668, 13.428], [0.26, 2.353, 17.101], [1.812, -0.214, 20.447], [10.556, 7.892, 22.457], [7.152, 3.715, 18.429], [8.298, 9.65, 15.032], [3.559, 1.203, 20.93], [9.506, 0.083, 11.009], [10.489, 0.99, 18.677], [7.06, -0.167, 22.402], [2.127, 3.286, 17.385], [10.557, 6.452, 20.934], [3.652, 7.556, 14.738], [5.194, 8.765, 16.305], [8.766, 4.918, 18.283], [5.307, 7.566, 20.643], [1.731, 8.711, 16.706], [1.778, 10.053, 18.284], [4.897, 3.219, 17.524], [5.308, 9.039, 22.032], [8.819, 5.038, 20.448], [3.558, -0.166, 22.403], [8.805, 7.564, 20.646], [6.963, 2.182, 17.116], [3.609, 8.785, 18.425], [9.152, 8.755, 16.619], [7.054, 7.892, 22.46], [5.308, 2.317, 20.64], [7.06, 5.082, 22.402], [5.308, 3.789, 22.031], [1.71, 4.96, 18.375], [7.123, 8.868, 18.502], [10.561, 5.083, 22.407], [3.558, 5.084, 22.405], [3.559, 7.894, 22.458], [8.819, -0.214, 20.448], [1.81, 5.036, 20.448], [10.56, -0.168, 22.405], [3.526, 1.896, 16.838], [1.668, 0.895, 16.729], [8.808, 2.315, 20.645], [7.114, 5.157, 15.47], [10.548, 6.256, 18.816], [3.121, 2.907, 14.706], [1.808, 7.564, 20.647], [10.476, 3.76, 18.513], [3.416, 7.46, 16.83], [3.557, 6.454, 20.932], [7.056, 6.453, 20.934], [1.808, 9.039, 22.033], [3.548, 5.928, 18.782], [1.803, 6.181, 16.806], [10.575, 8.916, 18.678], [5.313, -0.21, 20.447], [10.56, 2.642, 22.454], [8.809, 9.038, 22.032], [7.056, 2.643, 22.456], [1.811, 2.315, 20.643], [1.811, 3.788, 22.032], [8.762, 9.996, 18.319], [3.56, 2.642, 22.457], [7.136, 6.149, 18.784], [5.473, 5.014, 18.305], [7.057, 1.205, 20.932], [7.612, 7.855, 14.635], [4.998, 6.152, 16.704], [8.812, 3.788, 22.032], [5.435, 9.766, 18.491], [7.082, 0.939, 18.845], [4.926, 2.227, 13.877], [10.56, 1.201, 20.931], [5.309, 5.039, 20.446], [5.749, 6.218, 13.133], [6.265, 2.477, 15.267], [10.624, 7.517, 17.141], [6.449, -0.154, 14.553], [8.379, 0.64, 16.606], [4.764, 5.246, 10.874], [0.552, 10.435, 12.483], [8.814, 3.196, 16.634], [5.477, 0.618, 16.966], [6.102, 7.508, 10.784], [3.47, 0.916, 18.686], [8.844, 4.464, 15.039], [6.043, 6.776, 14.963]]}, "run_times": ["melt and quench of 2 cells with the learned potential PET-MAD, 64 runs (156 atoms): 1,876 to 5,556 s each on 4 vCPUs (AMD EPYC, Intel Xeon).", "r²SCAN relaxation, 128 runs (156 atoms): 100 to 693 s each on 16 vCPUs (AMD EPYC, Intel Xeon).", "HSE06 single point, 4 runs (156 atoms): 367 to 879 s each on 16 vCPUs (AMD EPYC, Intel Xeon)."]}